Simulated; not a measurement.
{"formula": "CsK5F6", "space_group": "C2/m", "property": "electric field gradients and quadrupole couplings", "method": {"name": "r²SCAN", "program": "dft", "known_error": "In our tests on 74 crystals, 83 quadrupole couplings of various elements lay typically 10% from the measured ones, and within 25% four times in five, though small ones can be far off."}, "notes": ["The gradients are for atoms at rest. Vzz is the tensor's principal value of largest size. A coupling is the size of eQVzz/h, for the isotope's tabulated quadrupole moment Q (Stone, IAEA, INDC(NDS)-0833, 2021). A site's number counts its element's sites in the structure's order.", "The remaining notes are on the crystal's structure and ground state.", "The gap of a halide in r²SCAN is typically 25 to 35% too narrow, by our tests."], "caution": "Some of these results are doubtful; see the notes after them.", "values": {"sites": {"Cs": {"Vzz_1e21_V_per_m2": 1.63, "asymmetry": 0.5, "isotope": "133Cs", "quadrupole_coupling_size_MHz": 0.135, "highest_NQR_line_MHz": 0.028}, "K1": {"Vzz_1e21_V_per_m2": -2.14, "asymmetry": 0.97, "isotope": "39K", "quadrupole_coupling_size_MHz": 3.12, "highest_NQR_line_MHz": 1.79}, "K2": {"Vzz_1e21_V_per_m2": -0.92, "asymmetry": 0.22, "Vzz_axis": "at 51° to its shortest bond (to F)", "isotope": "39K", "quadrupole_coupling_size_MHz": 1.34, "highest_NQR_line_MHz": 0.674}, "K3": {"Vzz_1e21_V_per_m2": 1.38, "asymmetry": 0.34, "Vzz_axis": "at 78° to its shortest bond (to F)", "isotope": "39K", "quadrupole_coupling_size_MHz": 2.01, "highest_NQR_line_MHz": 1.02}, "F1": {"Vzz_1e21_V_per_m2": -1.04, "asymmetry": 0.47}, "F2": {"Vzz_1e21_V_per_m2": -1.05, "asymmetry": 0.22}}}, "structure": {"cell": {"a": 6.683, "b": 11.56, "c": 6.665, "beta": 109.62}, "sites": [["Cs", "2a", 0, 0, 0], ["K", "2d", 0, 0.5, 0.5], ["K", "4g", 0, 0.3332, 0], ["K", "4h", 0, 0.1655, 0.5], ["F", "4i", 0.2663, 0, 0.7378], ["F", "8j", 0.2358, 0.3224, 0.7419]], "relaxed_in": "r²SCAN", "starting_structure": "a calculated one from the Alexandria database"}, "ground_state": {"method": "r²SCAN", "program": "dft", "energy_above_hull_meV_per_atom": 19, "magnetic_order": "none"}, "notes_on_the_results": {"notes": ["Where the asymmetry is near 1, Vzz's sign and axis say little."]}, "run_times": {"this_property": ["r²SCAN single point with electric field gradients (12 atoms, 180 k-points): 21 s on 4 vCPUs (Intel Xeon)."]}}